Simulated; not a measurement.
{"formula": "K3TaS4", "space_group": "Pnma", "property": "dielectric response", "method": {"name": "r²SCAN perturbation theory for the field, and r²SCAN+rVV10 finite displacements for the vibrations, at 0 K", "program": "dft", "known_error": "In our tests against measurements, in r²SCAN, electronic permittivities under 5, in transition metals' compounds, were typically 10% off (4 crystals), and static ones under 20 were 4% off (85, mostly measured at room temperature)."}, "notes": ["The indices and the reflectance, at normal incidence, hold well below the gap and above the vibrations, and the polarisability is by Clausius and Mossotti's relation. A single permittivity is a mean over directions, and the single index and the reflectance follow from the mean electronic permittivity. The principal indices are listed lowest first, and the birefringence is their spread.", "Tensors have x along a and y in the plane of a and b, and a Born tensor is that of the atom at its site's listed position, with a row for each direction of the field. An element's sites are numbered in the structure's order.", "The listed frequencies are harmonic, at Γ and transverse, with each degenerate set given once. Stability away from Γ wasn't calculated.", "The values leave out spin–orbit coupling.", "The remaining notes are on the crystal's structure and ground state.", "The gap in r²SCAN+rVV10 is typically 20 to 30% too narrow, by our tests."], "values": {"static_permittivity": 7.8, "electronic_permittivity": 3.55, "ionic_permittivity": 4.25, "refractive_index": 1.88, "principal_refractive_indices": [1.871, 1.881, 1.902], "birefringence": 0.031, "reflectance_below_the_gap": 0.094, "electronic_polarisability_Å3_per_formula_unit": 25.2, "static_permittivity_tensor": [[6.18, 0, 0], [0, 10.7, 0], [0, 0, 6.58]], "electronic_permittivity_tensor": [[3.54, 0, 0], [0, 3.62, 0], [0, 0, 3.5]], "born_charges_e": [{"site": "K1", "mean": 1.34, "tensor": [[1.44, 0, 0.01], [0, 1.13, 0], [-0.09, 0, 1.45]]}, {"site": "K2", "mean": 1.12, "tensor": [[1.11, -0.2, -0.05], [-0.03, 1.21, -0.06], [-0.13, -0.09, 1.06]]}, {"site": "Ta", "mean": 2.47, "tensor": [[2.36, 0, 0.05], [0, 2.64, 0], [-0.12, 0, 2.42]]}, {"site": "S1", "mean": -1.51, "tensor": [[-0.89, 0, 0.14], [0, -0.82, 0], [0.18, 0, -2.83]]}, {"site": "S2", "mean": -1.48, "tensor": [[-2.45, 0, 0.72], [0, -0.83, 0], [0.54, 0, -1.16]]}, {"site": "S3", "mean": -1.53, "tensor": [[-1.34, -0.67, -0.27], [-0.93, -2.27, -0.5], [-0.28, -0.61, -0.99]]}], "infrared_active_frequencies_cm-1": [41, 48, 66, 76, 76, 81, 83, 91, 96, 102, 105, 110, 118, 120, 124, 126, 136, 139, 142, 144, 161, 172, 172, 178, 181, 189, 193, 193, 418, 419, 419, 431, 436, 447, 449], "permittivity_that_each_adds": [0.01, 1.71, 0.0, 0.01, 0.03, 0.0, 0.03, 0.01, 0.14, 0.4, 0.23, 0.01, 0.32, 0.31, 0.05, 0.02, 0.06, 0.12, 0.01, 0.02, 0.0, 0.01, 0.04, 0.0, 0.04, 0.14, 0.0, 0.06, 0.17, 0.11, 0.1, 0.03, 0.03, 0.0, 0.01], "other_optical_frequencies_cm-1": [33, 36, 46, 47, 55, 56, 57, 59, 67, 68, 70, 76, 77, 77, 81, 90, 91, 93, 96, 100, 101, 104, 107, 109, 112, 117, 118, 118, 120, 123, 124, 128, 129, 131, 139, 141, 151, 166, 167, 171, 181, 183, 184, 184, 185, 186, 190, 193, 194, 420, 420, 424, 425, 436, 442, 443, 450, 450], "highest_polar_longitudinal_frequency_cm-1": 455}, "structure": {"cell": {"a": 9.238, "b": 10.625, "c": 9.344}, "sites": [["K", "4c", 0.1347, 0.25, 0.0825], ["K", "8d", 0.0563, 0.5441, 0.2885], ["Ta", "4c", 0.2135, 0.25, 0.5139], ["S", "4c", 0.1917, 0.25, 0.7557], ["S", "4c", 0.4882, 0.25, 0.085], ["S", "8d", 0.1665, 0.5732, 0.9475]], "relaxed_in": "r²SCAN+rVV10", "starting_structure": "a measured one from the Crystallography Open Database"}, "ground_state": {"method": "r²SCAN+rVV10", "program": "dft", "energy_above_hull_meV_per_atom": 0, "magnetic_order": "none"}, "notes_on_the_results": {"notes": ["Of the 4.25 that the ions add to the mean permittivity, 1.71 comes from the vibration at 48 cm⁻¹ (kinetic energy 61% K and 33% S) and 0.40 from that at 102 cm⁻¹ (84% K and 11% Ta). The polar vibrations' mean frequency, weighted by what each adds and taken over inverse squares, is 68 cm⁻¹.", "The lowest optical vibration's kinetic energy is 53% K, 24% S and 22% Ta, and the highest one's 99% S.", "The structure's symmetry forbids piezoelectricity."]}, "run_times": {"this_property": ["r²SCAN+rVV10 finite-difference Γ-point phonons with their ground state (32 atoms, 3×3×3 k-mesh): 9.1 min on 16 vCPUs (Intel Xeon).", "r²SCAN DFPT permittivity and Born charges with their ground state (32 atoms, 3×3×3 k-mesh, further k-points of its own for the field's response): 41 s on 16 vCPUs (Intel Xeon).", "Together these used 2.6 vCPU-hours."]}}